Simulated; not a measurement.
{"formula": "Mg2InPN4", "space_group": "Pmn2_1", "property": "point defect", "of": {"defect": "N vacancy", "site": ["N", "4b", 0.2078, 0.8188, 0.1046]}, "method": {"name": "HSE06 supercell at one k-point, with the atoms held where r²SCAN left them after a search in PBEsol, and corrected for its size", "program": "VASP 6.6.1, with our DFT code for the band gap and the permittivities, and pydefect 0.10.1 for the correction", "known_error": "Seven anion vacancies' levels were 0.5 eV from measured ones on average."}, "notes": ["The remaining notes are on the crystal's structure and ground state.", "The gap in r²SCAN is typically 20 to 30% too narrow, by our tests."], "caution": "Some of these results are doubtful; see the notes after them.", "structure": {"cell": {"a": 6.433, "b": 5.662, "c": 5.23}, "sites": [["Mg", "4b", 0.2472, 0.169, 0], ["In", "2a", 0, 0.3522, 0.4981], ["P", "2a", 0, 0.676, 0.9925], ["N", "2a", 0, 0.3938, 0.0828], ["N", "2a", 0, 0.6898, 0.6775], ["N", "4b", 0.2078, 0.8188, 0.1046]], "relaxed_in": "r²SCAN", "starting_structure": "a calculated one from the Alexandria database"}, "values": {"host_band_gap_eV": 3.22, "stable_charges": [3, 2, 1, 0, -1], "transition_levels": [{"charges": "+3/+2", "above_valence_band_eV": 0.51, "below_conduction_band_eV": 2.71}, {"charges": "+2/+1", "above_valence_band_eV": 0.52, "below_conduction_band_eV": 2.69}, {"charges": "+1/0", "above_valence_band_eV": 2.38, "below_conduction_band_eV": 0.83}, {"charges": "0/-1", "above_valence_band_eV": 2.93, "below_conduction_band_eV": 0.28}]}, "ground_state": {"method": "r²SCAN", "program": "our DFT code", "energy_above_hull_meV_per_atom": 8, "magnetic_order": "none"}, "notes_on_the_results": {"notes": ["Charges from +3 to −1 were calculated, in a supercell of 64 atoms whose images lie 10.0 Å apart. There, at one mean-value k-point, away from Γ, VASP relaxed eleven defect structures with PBEsol, and then, with r²SCAN, the best at each charge that the defect held. A relaxation stops, often at its first step in the second functional, once it is predicted to gain under 4 meV more in the first or 8 meV in the second, and that gain is counted. One that runs out of steps may have up to 50 meV left. The size correction (after Kumagai and Oba) uses a static permittivity of 7.8 to 9.9 by axis. Of three sites it is on the one that is lowest at a charge of +3, by 0.09 and 0.23 eV in PBEsol. Its other charges were started only there, and on another site its levels may differ.", "VASP then ran HSE06 on five of the defect's structures and on the perfect cell, with the atoms held. Those are the states that were stable in r²SCAN or might become so, and the hybrid hasn't tested any other charge. The valence-band top is the perfect cell's highest level, moved by r²SCAN's step from its k-point to the true top, and the gap of 3.2 eV is HSE06's by our DFT code.", "As the Fermi level rises through the gap, the defect's charge goes from +3 to +2, then +1, then 0, then −1. (+3/+2) lies 0.51 eV above the valence-band top and 2.71 eV below the conduction-band bottom. (+2/+1) lies 0.52 eV above the valence-band top and 2.69 eV below the conduction-band bottom. (+1/0) lies 2.38 eV above the valence-band top and 0.83 eV below the conduction-band bottom. (0/−1) lies 2.93 eV above the valence-band top and 0.28 eV below the conduction-band bottom.", "Counting from the valence-band top, the study from r²SCAN's energies, in the same gap, has (+3/+2) at 0.43 eV; (+2/+1) at 0.54 eV; (+1/0) at 2.39 eV; (0/−1) at 3.01 eV.", "At a charge of +3, its nearest P (at first 1.67 Å away) moves about 0.45 Å outwards. At a charge of +2, with one unpaired electron, its nearest P (at first 1.67 Å away) moves about 0.35 Å outwards. At a charge of +1, its nearest P (at first 1.67 Å away) moves about 0.1 Å outwards. At a charge of 0, with one unpaired electron and 60% of the atoms' spin on one P, one In and one N, its nearest P (at first 1.67 Å away) moves about 0.05 Å outwards. At a charge of −1, its nearest P (at first 1.67 Å away) moves about 0.05 Å outwards.", "The charge +2 is stable by only 0.01 eV, which is within this method's error, so it may not be stable at all. HSE06 often makes so wide a gap too narrow, by a few tenths of an eV or, in the widest, by over 2 eV, so levels may lie further from one edge or both than is given, and one just inside the true gap may be missed."]}, "run_times": {"this_property": ["Our DFT code, r²SCAN single point (16 atoms, 48 k-points): 7 s on 4 vCPUs (Intel Xeon 6975P-C).", "Our DFT code, HSE06 single point with band energies (16 atoms, 54 k-points, bands at 2 k-points): 54 s on 16 vCPUs (AMD EPYC).", "Our DFT code, r²SCAN single point with band energies (16 atoms, 108 k-points, bands at 4 k-points): 18 s on 4 vCPUs (AMD EPYC).", "Our DFT code, r²SCAN DFPT Γ-point phonons, permittivity and Born charges with their ground state (16 atoms, 96 k-points, further k-points of its own for the field's response): 52 s on 16 vCPUs (AMD EPYC).", "pydefect, finite-size charge corrections, 16 runs: 2 to 3 s each on 4 vCPUs, summing to 35 s.", "Its runs, timed or not, include those on the perfect crystal, and the semilocal search for the defect's structures."]}}